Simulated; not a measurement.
{"formula": "Sr2Co(SeO3)3", "space_group": "P-1", "property": "Bader charges", "method": {"name": "r²SCAN+U (U = 2.3 eV on Co), with Bader's analysis of the density", "program": "our DFT code", "known_error": "In our tests on over 100 crystals, our DFT code's and VASP's mean charges of an element differed by 0.01 e in the median, and by about 0.3 e at most, in perchlorates, where our DFT code's match a calculation with all the electrons."}, "notes": ["A Bader charge is not an oxidation state: in a salt it's usually smaller, and in an alloy it also counts how the atoms share the space.", "Our own script averages the atoms' charges, and gives any maximum of the density on a bond between two like atoms of a non-metal or metalloid to those atoms.", "The remaining notes are on the crystal's structure and ground state.", "In our tests on oxides, the gap in r²SCAN with a U missed measured ones by 0.5 eV on average, and was about as often too wide as too narrow.", "r²SCAN+U can choose the wrong magnetic order, or give one to a crystal that really has none."], "structure": {"cell": {"a": 7.343, "b": 7.659, "c": 8.749, "alpha": 103.37, "beta": 105.59, "gamma": 95.42}, "sites": [["Sr", "2i", 0.1262, 0.4845, 0.3053], ["Sr", "2i", 0.2539, 0.9106, 0.1102], ["Co", "2i", 0.4037, 0.6637, 0.745], ["Se", "2i", 0.134, 0.9162, 0.7048], ["Se", "2i", 0.2652, 0.3642, 0.9135], ["Se", "2i", 0.4027, 0.2102, 0.5427], ["O", "2i", 0.013, 0.1258, 0.1825], ["O", "2i", 0.0254, 0.2965, 0.8551], ["O", "2i", 0.1318, 0.6989, 0.5954], ["O", "2i", 0.2693, 0.5896, 0.9106], ["O", "2i", 0.3272, 0.3676, 0.116], ["O", "2i", 0.3356, 0.4204, 0.568], ["O", "2i", 0.3517, 0.9456, 0.8504], ["O", "2i", 0.3736, 0.7506, 0.3279], ["O", "2i", 0.4393, 0.1799, 0.3556]], "relaxed_in": "r²SCAN+U (U = 2.3 eV on Co)", "starting_structure": "a calculated one from the Materials Project"}, "values": {"mean_charges_e": {"Sr": 1.7, "Co": 1.44, "Se": 2.02, "O": -1.21}, "mean_basin_volumes_Å3": {"Sr": 17.1, "Co": 9.6, "Se": 16.1, "O": 15.0}}, "ground_state": {"method": "r²SCAN+U", "program": "our DFT code", "energy_above_hull_meV_per_atom": 0, "magnetic_order": "antiferromagnetic"}, "run_times": {"this_property": ["Our DFT code, r²SCAN+U single point with Bader charges (60 atoms, 60 k-points, spin-polarised): 15 min on 16 vCPUs (AMD EPYC)."]}}